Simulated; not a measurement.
{"formula": "LiInCl4", "space_group": "C2/m", "property": "one free layer's structure and bands, and the energy to peel it off the crystal", "method": {"name": "r²SCAN+rVV10, with HSE06 for the gap that is marked so", "program": "dft", "known_error": "In our tests its exfoliation energies lay within the wide scatter of measurements for three crystals and 35% under the one measurement for a fourth, the gaps of 11 monolayers were on average a fifth narrower than tunnelling spectra give on a substrate (which itself narrows them), and the ionisation energies of three dichalcogenides were within 0.15 eV of the usual values on a substrate, so that with the narrow gaps their affinities came out 0.4 to 0.6 eV too large, while wide-gap BN's ionisation energy was 1.5 eV too small. Those tests were all without HSE06."}, "notes": ["X lies along the layer's a, and Y along its b.", "The layer's values leave out spin–orbit coupling.", "The shortest contact between the crystal's layers is Cl–Cl.", "The layer was relaxed with about 14 Å of vacuum between its images, keeping its symmetry, and wasn't tested for distortions or unstable vibrations. Its cell is converged to about 0.3% by its stress, with any steps made between relaxations in fixed cells.", "The space group and the ground state are the bulk crystal's, as are the sizes of the errors in the later notes, though their warnings about the method hold for the layer too.", "The remaining notes are on the crystal's structure and ground state.", "The gap of a halide in r²SCAN+rVV10 is typically 25 to 35% too narrow, by our tests."], "caution": "Some of these results are doubtful; see the notes after them.", "structure": {"free_layer": {"layer_group_in_its_standard_setting": "p2/m11", "cell": {"a": 3.727, "b": 6.327, "gamma": 90.0}, "columns": ["element", "x", "y", "height_Å"], "atoms": [["Li", 0.0, 0.0, 0.0], ["In", 0.5, 0.5, 0.0], ["Cl", 0.0, 0.663, -1.463], ["Cl", 0.5, 0.1768, -1.342], ["Cl", 0.5, 0.8232, 1.342], ["Cl", 0.0, 0.337, 1.463]], "relaxed_in": "r²SCAN+rVV10"}, "bulk_crystal": {"cell": {"a": 13.342, "b": 3.727, "c": 6.327, "beta": 118.89}, "sites": [["Li", "2a", 0, 0, 0], ["In", "2d", 0, 0.5, 0.5], ["Cl", "4i", 0.1252, 0, 0.4641], ["Cl", "4i", 0.3855, 0, 0.0602]], "relaxed_in": "r²SCAN+rVV10", "starting_structure": "a calculated one from the Alexandria database"}}, "values": {"exfoliation_energy_meV_per_Å2": 11.1, "exfoliation_energy_meV_per_atom": 43, "exfoliation_energy_from_a_better_stacking_meV_per_Å2": 11.3, "layer_band_gap_eV": 4.2, "layer_gap_is_direct": null, "layer_least_direct_gap_eV": 4.21, "layer_least_direct_gap_at": "Γ", "layer_band_gap_hse06_eV": 5.02, "layer_ionisation_energy_eV": 8.4, "layer_electron_affinity_eV": 4.2, "layer_magnetic_order": "none", "layer_thickness_between_outermost_nuclei_Å": 2.93, "layer_strain_when_freed_percent": 0.0, "layer_spacing_in_the_crystal_Å": 5.84, "shortest_contact_between_layers_Å": 3.65}, "ground_state": {"method": "r²SCAN+rVV10", "program": "dft", "energy_above_hull_meV_per_atom": 8, "magnetic_order": "none"}, "notes_on_the_results": {"notes": ["By an estimate from runs of rigid layers, the crystal would gain 0.2 meV/Å² by sliding its layers to another stacking.", "The layer's gap comes out indirect, with its valence top at a point 0.5 of the way from Γ to Y and its conduction bottom at Γ, but by under 0.1 eV, too little for the method to settle.", "In HSE06, by the DFT code, at the same positions and without spin–orbit coupling, the layer's gap is 5.02 eV, direct or nearly so. The crystal's gap in HSE06 is 4.56 eV.", "The remaining notes are on the crystal's structure and ground state.", "Learned potentials relaxed some other structures of this formula and put them higher, and DFT didn't calculate them, so one may still be lower."]}, "run_times": {"this_property": ["r²SCAN+rVV10 single point, 9 runs (6 atoms): from 5 s to 10 s (both of those: 120 k-points) on 4 vCPUs, summing to 62 s.", "r²SCAN+rVV10 relaxation in a fixed cell, 3 runs (6 atoms, 24 k-points, cell with vacuum, 4 steps): 9 to 13 s each on 4 vCPUs, summing to 35 s.", "r²SCAN+rVV10 single point with band energies (6 atoms, 24 k-points, bands at 69 k-points, cell with vacuum): 7 s on 16 vCPUs (AMD EPYC).", "r²SCAN+rVV10 single point with band energies (6 atoms, 24 k-points, bands at 25 k-points, cell with vacuum): 13 s on 4 vCPUs (Intel Xeon).", "HSE06 single point with band energies, 2 runs (6 atoms): 5 s (45 k-points, bands at 4 k-points) and 20 s (15 k-points, bands at 7 k-points, cell with vacuum) on 16 vCPUs.", "Together these used 16 vCPU-minutes."]}}